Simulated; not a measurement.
{"material": "amorphous SiO₂/largely crystalline HfO₂ with an oxide layer of 75% Sc and 25% Sm", "family": "dipole layers between amorphous silica and largely crystalline hafnia", "design": {"dopant": "Sm", "codopant": "Sc", "share": 75}, "added_cations_1e14_per_cm2": {"Sc": 5.44, "Sm": 1.81}, "method": "Learned potentials made this structure. NEP89 quenched the two films, and PET-MAD relaxed them, and then, with every mass set to 25 u, melted the middle of the stack at 5000 K, held it at 3200 K for 4.5 ps, cooled it to 1400 K in 9 ps and then to 100 K, and relaxed it. r²SCAN in our DFT code at 500 eV (PAW, Γ point, dipole correction) then relaxed it for up to 12 steps, towards 0.12 eV/Å. Atoms tagged 0 stayed where the potentials put them, and those tagged 2 moved as one body. The undoped stacks' and crystalline oxides' values were calculated beforehand in our DFT code, with the same PAW files. A threshold shift is the vacuum step of a blank, which is the same stack with a layer of HfO₂, less this stack's. The learned potential is poor for open 4f shells, so it melted Y in place of Sm, and only the DFT relaxation tells the two apart. There Sm is trivalent, with its 4f electrons held in the core, so their levels are left out of the gap.", "check_against_measurements": "This method missed its check: for six elements, differences between mean shifts were 0.32 V off, where 0.25 was allowed and predicting no change gives 0.44. That supports a large change's direction, and not its size. The other quantities are unchecked. Measured with Sc alone, in other stacks: −0.05 V for a whole film of its oxide, with fixed charge taken out (Adachi et al., ECS Transactions 11(4), 157, 2007). No measured shift was compared for Sm.", "limits": "There is no silicon channel, gate metal or fixed charge, and the layer was put at the interface by hand. The potentials have no explicit long-range electrostatics. PET-MAD's energies favour large dipoles more than r²SCAN's do, so it probably exaggerates differences between layers. The slab's free faces can set its gap. The melt's height is fixed by an assumed volume for each oxide, which the added thickness mostly repeats.", "note": "This is one small glass. Its step scatters from glass to glass by 0.6 to 1.2 V, depending on the layer, so only the mean of many is a prediction. A state's shares are as our DFT code divides it among the atoms, and another division would give other shares.", "caution": "Some of these results are doubtful; see the notes after them.", "zero_of_the_shifts": "The blank only adds HfO₂ to HfO₂, which should shift nothing, yet its vacuum step lies 0.26 ± 0.05 V from that of the stack with no layer, for an unknown cause. So the zero of these shifts is unsure by about that much, and those from the blank were mostly more negative than the measured ones. This layer's mean shift is negative from the blank and positive from the stack with no layer, so the calculation doesn't show which way it moves a threshold.", "threshold_shift_of_all_cells_V": {"mean": -0.193, "standard_error": 0.064, "cells": 128, "mean_from_the_stack_with_no_layer": 0.072}, "r2SCAN": {"vacuum_step_hafnia_less_silica_eV": -1.107, "slab_gap_eV": 4.209, "highest_filled_state_shares": {"O": 0.94, "Si": 0.0, "Hf": 0.03, "Sm": 0.01, "Sc": 0.01}, "lowest_empty_state_shares": {"O": 0.42, "Si": 0.01, "Hf": 0.48, "Sm": 0.0, "Sc": 0.1}, "threshold_shift_V": 0.653, "largest_force_left_eV_per_angstrom": 0.09, "dopants": {"Sc": {"effective_coordination_number": 4.95, "oxygen_bond_angstrom": 2.08, "share_of_its_oxygens_on_Si": 0.44, "share_of_its_oxygens_on_Hf": 0.64}, "Sm": {"effective_coordination_number": 5.3, "oxygen_bond_angstrom": 2.346, "share_of_its_oxygens_on_Si": 0.69, "share_of_its_oxygens_on_Hf": 0.31}}, "Si_O_Si_bridges": 41, "oxygens_on_one_Si": 15, "O_O_bonds": 0}, "structure_from_the_learned_potentials": {"cell_angstrom": [10.5, 10.5, 29.0], "elements": "O O Si Si Si O O O Si O O Si O O Si O Si O Si Si O O O O O Si O Si O O O O Si O Si Si O O Si O O O O Si O O O O O O Si O O Si O O O O O O Si O Si O Si Si O O O Si Si O O O O O O O Hf O O Hf O Hf O Hf Hf O Hf O Hf Hf O O Hf O O O Hf O O O O O O Hf O O Hf O O Hf O O Hf O Hf O Hf O Hf Hf Hf O Hf O Hf O O O Hf O O O O O O O O O Hf O O Hf O Sm O Sm Sc O O Sc Sc O Sc O O O O Sc O Sc O O", "tags": "11100011100110011011101000011110000000100010011110101111001111101011100022111121112122111221121122212221122111211111211112212211121212112211111211111111111111111111", "positions_angstrom": [[5.477, 4.072, 10.714], [10.21, 5.928, 14.112], [0.348, 6.089, 12.629], [5.177, 0.056, 6.899], [10.236, 8.836, 7.285], [8.065, 0.122, 8.598], [1.675, 2.698, 10.36], [3.112, 0.385, 10.169], [6.129, 7.718, 12.799], [1.141, 4.42, 7.678], [4.697, 5.555, 5.718], [1.1, 3.203, 11.816], [6.746, 7.325, 14.252], [2.021, 5.082, 5.314], [1.091, 3.98, 6.112], [5.506, 4.116, 13.346], [8.3, 4.612, 16.187], [6.965, 6.523, 6.862], [9.27, 0.06, 9.773], [4.711, 3.958, 9.293], [1.283, 6.493, 9.439], [5.476, 10.496, 8.462], [8.194, 6.646, 9.342], [4.266, 1.364, 6.5], [8.49, 2.088, 6.869], [3.159, 6.142, 5.844], [2.283, 10.496, 5.528], [4.671, 0.82, 9.705], [9.686, 6.59, 11.498], [0.353, 0.636, 9.945], [4.588, 2.337, 9.13], [9.384, 10.019, 6.489], [2.674, 8.983, 6.042], [4.204, 9.258, 6.62], [2.622, 1.268, 6.512], [8.585, 3.684, 6.525], [8.774, 4.814, 7.706], [2.877, 6.382, 7.431], [1.797, 1.24, 9.632], [6.706, 0.15, 6.293], [2.934, 7.616, 5.16], [1.292, 8.655, 6.874], [9.199, 9.478, 11.087], [8.154, 0.487, 7.02], [1.854, 2.555, 5.934], [6.09, 9.319, 12.67], [3.248, 4.639, 9.301], [7.305, 2.649, 12.47], [8.547, 1.375, 10.527], [9.471, 7.399, 7.092], [5.084, 0.049, 12.67], [7.084, 4.106, 5.935], [7.699, 4.92, 11.56], [9.543, 9.848, 12.699], [4.647, 7.118, 12.655], [9.728, 5.382, 16.666], [10.009, 3.853, 5.679], [5.543, 4.683, 8.082], [1.369, 7.351, 12.47], [1.077, 4.805, 11.969], [8.14, 6.344, 10.938], [8.742, 0.736, 13.118], [6.416, 4.004, 12.039], [2.164, 1.002, 8.072], [8.695, 1.945, 11.993], [2.068, 5.464, 8.495], [2.082, 2.584, 12.945], [5.32, 0.747, 11.204], [5.603, 0.882, 13.989], [8.352, 6.4, 7.724], [6.032, 5.204, 6.608], [10.206, 9.215, 8.865], [9.486, 3.333, 22.195], [1.981, 10.193, 21.576], [9.618, 1.634, 20.156], [9.139, 8.647, 13.637], [8.855, 8.686, 16.514], [2.101, 6.041, 17.73], [3.423, 8.594, 22.025], [0.357, 2.67, 18.021], [7.92, 4.514, 20.236], [1.173, 5.684, 15.828], [10.065, 8.677, 23.84], [6.004, 3.78, 20.93], [2.011, 1.598, 23.501], [3.192, 1.557, 21.838], [5.12, 1.99, 18.152], [5.204, 5.741, 20.979], [7.039, 2.016, 14.924], [4.24, 3.375, 21.991], [8.798, 1.414, 21.991], [0.57, 0.084, 19.797], [0.543, 8.498, 19.086], [6.922, 4.749, 22.736], [5.995, 0.128, 20.95], [4.47, 5.214, 16.136], [9.877, 7.027, 21.954], [7.324, 7.74, 23.766], [6.048, 6.613, 22.815], [9.454, 10.43, 18.317], [9.992, 10.168, 21.7], [1.616, 3.549, 21.702], [2.092, 8.645, 23.655], [6.923, 2.028, 21.425], [3.946, 8.283, 15.323], [0.738, 6.92, 23.415], [1.835, 6.809, 21.716], [1.893, 1.656, 20.195], [6.08, 7.374, 19.774], [2.79, 5.062, 19.951], [2.004, 5.024, 23.724], [7.53, 9.844, 17.566], [5.423, 3.9, 18.983], [6.916, 1.183, 18.641], [2.034, 1.752, 16.798], [3.928, 0.648, 17.308], [8.831, 5.237, 21.956], [7.812, 7.062, 18.776], [1.436, 3.488, 19.527], [8.11, 3.814, 17.631], [1.683, 6.968, 19.559], [3.135, 5.17, 22.016], [0.623, 3.382, 23.396], [5.073, 6.786, 18.144], [8.494, 8.536, 22.361], [10.007, 1.416, 23.683], [0.28, 9.378, 16.865], [0.868, 0.366, 15.57], [0.852, 7.741, 15.947], [7.491, 10.33, 22.359], [3.975, 5.095, 18.013], [10.028, 5.207, 23.736], [10.057, 2.787, 12.119], [5.508, 8.385, 21.578], [7.542, 6.964, 21.34], [3.293, 8.042, 20.091], [4.053, 6.76, 23.076], [4.419, 0.018, 22.263], [5.692, 2.545, 16.226], [6.559, 9.331, 19.442], [8.846, 5.448, 18.692], [4.668, 1.456, 20.158], [0.079, 5.297, 19.719], [0.799, 10.266, 23.289], [2.514, 5.786, 14.353], [0.675, 8.17, 10.548], [3.174, 1.541, 15.114], [3.639, 3.799, 14.51], [1.895, 0.72, 13.732], [1.51, 0.119, 18.023], [7.379, 5.928, 16.156], [8.735, 7.341, 14.997], [3.071, 7.585, 13.66], [8.278, 3.608, 14.967], [8.9, 1.939, 18.219], [3.573, 10.083, 13.159], [7.096, 7.368, 11.556], [6.031, 9.196, 16.48], [1.781, 3.71, 15.889], [4.471, 10.226, 15.583], [3.061, 3.099, 18.169], [5.526, 7.086, 16.007], [7.988, 0.964, 16.303], [0.637, 10.118, 12.618]]}, "structure_after_r2SCAN": {"cell_angstrom": [10.5, 10.5, 29.0], "elements": "O O Si Si Si O O O Si O O Si O O Si O Si O Si Si O O O O O Si O Si O O O O Si O Si Si O O Si O O O O Si O O O O O O Si O O Si O O O O O O Si O Si O Si Si O O O Si Si O O O O O O O Hf O O Hf O Hf O Hf Hf O Hf O Hf Hf O O Hf O O O Hf O O O O O O Hf O O Hf O O Hf O O Hf O Hf O Hf O Hf Hf Hf O Hf O Hf O O O Hf O O O O O O O O O Hf O O Hf O Sm O Sm Sc O O Sc Sc O Sc O O O O Sc O Sc O O", "tags": "11100011100110011011101000011110000000100010011110101111001111101011100022111121112122111221121122212221122111211111211112212211121212112211111211111111111111111111", "positions_angstrom": [[5.57, 4.044, 10.664], [10.44, 5.971, 14.018], [0.527, 6.142, 12.508], [5.177, 0.056, 6.899], [10.236, 8.836, 7.285], [8.065, 0.122, 8.598], [1.737, 2.702, 10.289], [3.168, 0.338, 10.153], [6.236, 7.694, 12.711], [1.141, 4.42, 7.678], [4.697, 5.555, 5.718], [1.254, 3.246, 11.76], [6.912, 7.476, 14.172], [2.021, 5.082, 5.314], [1.091, 3.98, 6.112], [5.884, 4.376, 13.214], [8.631, 4.547, 16.011], [6.965, 6.523, 6.862], [9.337, 0.027, 9.736], [4.723, 3.965, 9.289], [1.345, 6.542, 9.432], [5.476, 10.496, 8.462], [8.25, 6.715, 9.305], [4.266, 1.364, 6.5], [8.49, 2.088, 6.869], [3.159, 6.142, 5.844], [2.283, 10.496, 5.528], [4.715, 0.843, 9.688], [9.831, 6.608, 11.449], [0.489, 0.523, 9.975], [4.552, 2.347, 9.109], [9.384, 10.019, 6.489], [2.674, 8.983, 6.042], [4.204, 9.258, 6.62], [2.622, 1.268, 6.512], [8.585, 3.684, 6.525], [8.774, 4.814, 7.706], [2.877, 6.382, 7.431], [1.866, 1.233, 9.63], [6.706, 0.15, 6.293], [2.934, 7.616, 5.16], [1.292, 8.655, 6.874], [9.297, 9.509, 11.085], [8.154, 0.487, 7.02], [1.854, 2.555, 5.934], [6.274, 9.257, 12.284], [3.262, 4.652, 9.306], [7.461, 2.638, 12.376], [8.744, 1.432, 10.434], [9.471, 7.399, 7.092], [5.324, 0.002, 12.557], [7.084, 4.106, 5.935], [7.988, 4.74, 11.214], [9.739, 9.889, 12.642], [4.72, 7.187, 12.659], [10.048, 5.343, 16.524], [10.009, 3.853, 5.679], [5.543, 4.683, 8.082], [1.548, 7.404, 12.406], [1.272, 4.846, 11.882], [8.34, 6.279, 10.855], [8.949, 0.801, 13.057], [6.657, 4.032, 11.879], [2.164, 1.002, 8.072], [8.879, 2.0, 11.899], [2.068, 5.464, 8.495], [2.276, 2.593, 12.826], [5.409, 0.85, 11.157], [5.967, 0.734, 13.878], [8.352, 6.4, 7.724], [6.032, 5.204, 6.608], [10.206, 9.215, 8.865], [9.938, 3.293, 22.019], [2.432, 10.153, 21.4], [10.041, 1.593, 19.986], [9.357, 8.72, 13.61], [9.288, 8.551, 16.407], [2.451, 5.981, 17.595], [3.875, 8.554, 21.849], [0.742, 2.64, 17.895], [8.35, 4.436, 20.073], [1.482, 5.646, 15.716], [10.517, 8.637, 23.664], [6.451, 3.726, 20.755], [2.463, 1.558, 23.325], [3.644, 1.517, 21.662], [5.549, 1.957, 17.99], [5.654, 5.7, 20.811], [7.49, 1.864, 14.771], [4.692, 3.335, 21.815], [9.249, 1.374, 21.815], [1.004, 0.063, 19.621], [0.977, 8.455, 18.886], [7.373, 4.709, 22.56], [6.45, 0.091, 20.777], [4.781, 5.212, 15.988], [10.329, 6.987, 21.778], [7.775, 7.7, 23.59], [6.5, 6.573, 22.639], [9.878, 10.383, 18.168], [10.443, 10.128, 21.524], [2.068, 3.509, 21.526], [2.544, 8.605, 23.479], [7.368, 1.983, 21.258], [4.265, 8.306, 15.298], [1.189, 6.88, 23.239], [2.286, 6.769, 21.54], [2.324, 1.623, 20.018], [6.498, 7.321, 19.609], [3.218, 5.044, 19.785], [2.455, 4.984, 23.548], [7.971, 9.751, 17.43], [5.827, 3.858, 18.812], [7.327, 1.117, 18.485], [2.412, 1.741, 16.651], [4.29, 0.664, 17.182], [9.282, 5.197, 21.78], [8.184, 6.946, 18.562], [1.852, 3.462, 19.371], [8.464, 3.764, 17.466], [2.099, 6.938, 19.409], [3.586, 5.13, 21.84], [1.075, 3.342, 23.22], [5.447, 6.746, 18.004], [8.945, 8.496, 22.185], [10.459, 1.376, 23.507], [0.701, 9.316, 16.704], [1.212, 0.357, 15.432], [1.425, 7.761, 15.741], [7.942, 10.29, 22.183], [4.358, 5.054, 17.868], [10.479, 5.167, 23.56], [10.218, 2.851, 12.09], [5.959, 8.345, 21.402], [7.998, 6.928, 21.156], [3.72, 8.014, 19.918], [4.505, 6.72, 22.9], [4.87, -0.022, 22.087], [6.135, 2.418, 16.059], [7.035, 9.264, 19.295], [9.264, 5.367, 18.536], [5.112, 1.424, 20.0], [0.477, 5.257, 19.609], [1.251, 10.226, 23.113], [2.756, 5.77, 14.214], [1.123, 8.457, 10.486], [3.517, 1.538, 14.951], [3.97, 3.822, 14.29], [2.182, 0.725, 13.626], [1.916, 0.083, 17.846], [7.686, 5.832, 15.868], [8.915, 7.312, 14.837], [3.175, 7.651, 13.73], [8.672, 3.487, 14.831], [9.297, 1.879, 18.039], [3.824, 10.053, 13.08], [7.184, 7.073, 11.586], [6.421, 9.203, 16.375], [2.089, 3.698, 15.781], [4.843, 10.214, 15.499], [3.453, 3.08, 18.008], [5.799, 7.081, 15.894], [8.452, 0.866, 16.165], [0.838, 10.148, 12.538]]}, "notes_on_the_results": {"known_limit": "Where our DFT code holds a lanthanide's 4f shell in the core, it uses pslibrary's PAW files with an added f projector. That projector was set by agreement with VASP, so a repeat in VASP isn't wholly independent. "}, "run_times": ["melt and quench of 2 cells with the learned potential PET-MAD, 64 runs (164 atoms): 2,531 to 5,647 s each on 4 vCPUs (AMD EPYC, Intel Xeon).", "r²SCAN relaxation in our DFT code, 128 runs (164 atoms): 131 to 772 s each on 16 vCPUs (AMD EPYC, Intel Xeon).", "HSE06 single point in our DFT code, 4 runs (164 atoms): 539 to 1,003 s each on 16 vCPUs (AMD EPYC, Intel Xeon)."]}